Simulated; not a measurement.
{"fragment": "SiI2CH2CHCH2", "formula": "SiC3H5I2", "face": "NiSi(111)", "about": "Part of a network of reactions for the thermal atomic layer deposition of NiSi on itself. The slab was cut from the crystal at rev-vdW-DF2's lattice (a = 5.156, b = 3.364, c = 5.600 Å), and is 8.2 Å thick, with its lowest 57% of atoms held and Ni and Si outermost. In rev-vdW-DF2 it had the lowest surface energy, by only 1 to 3%, of 39 endings of 9 low-index faces that aren't polar, each in its smallest cell, at chemical potentials midway between those of the film's equilibria with its two neighbouring solids. In rev-vdW-DF2's tests of this slab with Cl, CO and an adatom, a finer k-mesh than the energies' moved an energy of adsorption by up to 0.01 eV (0.8%), a wider cell (where the site was the same) by 0.009 eV (0.7%), and more held layers by 0.03 eV (2.3%), where the percentages are of those energies' mean size.", "method": "Plane-wave PAW DFT. rev-vdW-DF2 made the structures and vibrations, from starts that learned potentials proposed, and r²SCAN+rVV10, optB88-vdW and RPBE are single points on those structures. optB88-vdW is close kin to rev-vdW-DF2, so their agreement shows little, and RPBE has no dispersion, so it binds large fragments too weakly. A star marks what is adsorbed. Each fragment is alone in its cell on a clean face, where a film that grows is crowded and rough. Energies are electronic, with no zero-point energy unless they say so. The slab is Ni42Si48, with its lowest 51 atoms held, in a cell of 1.16 nm² by 25 Å, with a dipole correction. Its k-mesh is 2×2 shifted for structures and 3×3 shifted for energies, which are extrapolated from a Gaussian smearing of 0.2 eV. Each energy had a search for lower electronic states. rev-vdW-DF2's also tested for a magnet, and the other methods have spin only where it found one. Free molecules and solids were relaxed in rev-vdW-DF2 too, in cells and meshes of their own, and each method has one cutoff for them and the slab. Atoms count as bonded within 1.22 times the sum of their covalent radii plus 0.1 Å, and hollows of different stacking aren't told apart. Wavenumbers are with the slab held still, so by the reduced mass the stretch of a bond to one of its atoms is too low, by up to about half where that atom is much the lighter.", "search": "The learned potential PET-MAD relaxed 112 starts, which were made by docking it at random sites. It then tried 96 changes to the lowest. Another learned potential relaxed 144 more starts. DFT relaxed 5 of the proposed structures.", "known_errors": ["Against 9 binding energies of H, O and small molecules on Ru, Rh and Ir, derived from measurements, the mean absolute error was 0.33 eV (29% of the mean size) in rev-vdW-DF2, 0.49 (43%) in r²SCAN+rVV10, 0.33 (29%) in optB88-vdW and 0.29 (25%) in RPBE. In rev-vdW-DF2, all of them were too strong. RPBE's error is mostly that of NH₃ and two alkanes, which it binds too weakly or not at all. In rev-vdW-DF2, 7 differences between them of over 0.2 eV (0.61 on average) were 25% off, and 100% had the right sign. So rev-vdW-DF2 missed our pass mark (0.2 eV and 25%, with differences under 50% off and 85% right in sign). Trends between faces are barely tested. No measured case had a halogen, a precursor or a large ligand, or was on Mo or a compound.", "A random 75 early fragments were searched again, about three times as hard and from another seed. In rev-vdW-DF2 that found a state over 0.1 eV lower (3% of a mean formation energy) in 6 of them, by at most 0.8 eV. The larger ones among them had had about 50 to 65 starts on PET-MAD, where later ones have 112."], "first_starts_that_became_something_else_on_PET-MAD": {"SiICH2CHCH2* + I*": 24, "SiCH2CHCH2* + 2 I*": 7, "SiI2CH2CHCH* + H*": 1}, "formation_energy_eV": {"reaction": "3 CH4(g) + SiH4(g) + 2 HI(g) → SiI2CH2CHCH2* + 6.5 H2(g)", "rev-vdW-DF2": -1.21, "r²SCAN+rVV10": -1.23, "optB88-vdW": -1.22, "RPBE": 0.88, "range": "2.11 eV, 186% of their mean size (0.02 eV without RPBE)", "signs": "differ, but only by RPBE's"}, "in_rev-vdW-DF2": {"bonded": "C to 1 Si (×2); Si to 1 Ni; I to 1 Si", "bonds_to_the_slab_Å": {"C1–Si(s)": [1.92], "C4–Si(s)": [2.01], "Si9–Ni(s)": [2.19], "I11–Si(s)": [2.77]}, "own_bonds_Å": {"C1–C4": 1.55, "C4–C6": 1.54, "C6–Si9": 1.9, "Si9–I10": 2.51, "Si9–I11": 2.68}, "bader_charge_e": -1.09, "bader_charges_e": {"C1": -0.63, "C4": -0.52, "C6": -0.65, "Si9": 1.47, "I10": -0.48, "I11": -0.37}, "work_function_eV": {"clean": 4.92, "with_it": 4.45}, "d_band_centre_of_the_bonded_atoms_when_clean_eV": -2.02, "largest_move_of_a_slab_atom_Å": 0.44, "poses_and_their_eV_above_it_on_the_structures_mesh": [["C to 1 Si (×2); Si to 1 Ni; I to 1 Si", 0.0], ["C to 1 Si (×2); Si to 1 Ni", 0.14], ["C to 1 Si (×2); Si to 1 Si", 0.3], ["C to 1 Si (×2); Si to 1 Ni and 1 Si; I to 1 Si", 0.33], ["C to 1 Si (×2); Si to 1 Ni and 1 Si; I to 1 Ni", 0.4]], "structure_Å": "C1 0.00 0.00 1.81; H2 0.22 0.98 2.27; H3 0.52 -0.76 2.41; C4 -1.53 -0.24 1.76; H5 -1.76 -1.22 2.22; C6 -2.29 0.85 2.55; H7 -2.21 0.69 3.64; H8 -1.85 1.84 2.32; Si9 -4.07 0.95 1.93; I10 -5.46 -0.62 3.30; I11 -5.01 3.36 2.64; Si(s) 0.78 0.05 0.05; Si(s) -2.26 -0.48 -0.09; Ni(s) -4.00 1.03 -0.26; Si(s) -4.47 3.26 -0.07"}, "run_times": ["a search for a fragment's poses with the learned potential PET-MAD (101 atoms): 809 s on 16 vCPUs (Intel Xeon).", "relaxations with a learned potential, and not DFT (101 atoms): 23 s on one shared H100.", "rev-vdW-DF2 relaxation of a slab, 6 runs (90 to 101 atoms): 40 to 390 s each on 16 vCPUs (AMD EPYC, Intel Xeon).", "rev-vdW-DF2 single point on a slab, with a search for lower electronic states, 3 runs (90 to 101 atoms): 27 to 277 s each on 16 vCPUs (AMD EPYC).", "r²SCAN+rVV10 single point on a slab, with a search for lower electronic states, 2 runs (90 to 101 atoms): 126 to 564 s each on 16 vCPUs (AMD EPYC, Intel Xeon).", "optB88-vdW single point on a slab, with a search for lower electronic states, 2 runs (90 to 101 atoms): 44 to 70 s each on 16 vCPUs (AMD EPYC).", "RPBE single point on a slab, with a search for lower electronic states, 2 runs (90 to 101 atoms): 29 to 42 s each on 16 vCPUs (AMD EPYC).", "rev-vdW-DF2 force constants of an adsorbate by finite differences in the DFT code, 2 runs (101 atoms): 1,539 to 1,553 s each on 16 vCPUs (Intel Xeon)."]}